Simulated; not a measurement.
{"fragment": "CCHC", "formula": "C3H", "face": "TiSi(210)", "about": "Part of a network of reactions for the thermal atomic layer deposition of TiSi on itself. The slab was cut from the crystal at rev-vdW-DF2's lattice (a = 6.520, b = 3.632, c = 4.994 Å), and is 8.2 Å thick, with its lowest 56% of atoms held and Si outermost. In rev-vdW-DF2 it had the lowest surface energy of 38 endings of 9 low-index faces that aren't polar, each in its smallest cell, at chemical potentials midway between those of the film's equilibria with its two neighbouring solids. In rev-vdW-DF2's tests of this slab with Cl, CO and an adatom, a finer k-mesh than the energies' moved an energy of adsorption by up to 0.005 eV (0.3%), a wider cell (where the site was the same) by 0.006 eV (0.4%), and more held layers by 0.03 eV (1.6%), where the percentages are of those energies' mean size.", "method": "Plane-wave PAW DFT. rev-vdW-DF2 made the structures and vibrations, from starts that learned potentials proposed, and r²SCAN+rVV10, optB88-vdW and RPBE are single points on those structures. optB88-vdW is close kin to rev-vdW-DF2, so their agreement shows little, and RPBE has no dispersion, so it binds large fragments too weakly. A star marks what is adsorbed. Each fragment is alone in its cell on a clean face, where a film that grows is crowded and rough. Energies are electronic, with no zero-point energy unless they say so. The slab is Ti32Si32, with its lowest 36 atoms held, in a cell of 0.97 nm² by 22.5 Å, with a dipole correction. Its k-mesh is 2×2 shifted for structures and 3×3 shifted for energies, which are extrapolated from a Gaussian smearing of 0.2 eV. Each energy had a search for lower electronic states. rev-vdW-DF2's also tested for a magnet, and the other methods have spin only where it found one. Free molecules and solids were relaxed in rev-vdW-DF2 too, in cells and meshes of their own, and each method has one cutoff for them and the slab. Atoms count as bonded within 1.22 times the sum of their covalent radii plus 0.1 Å, and hollows of different stacking aren't told apart. Wavenumbers are with the slab held still, so by the reduced mass the stretch of a bond to one of its atoms is too low, by up to about half where that atom is much the lighter.", "search": "The learned potential PET-MAD relaxed 112 starts, which were made by docking it at random sites. It then tried 64 changes to the lowest. Another learned potential relaxed 144 more starts. DFT relaxed 4 of the proposed structures.", "known_errors": ["Against 9 binding energies of H, O and small molecules on Ru, Rh and Ir, derived from measurements, the mean absolute error was 0.33 eV (29% of the mean size) in rev-vdW-DF2, 0.49 (43%) in r²SCAN+rVV10, 0.33 (29%) in optB88-vdW and 0.29 (25%) in RPBE. In rev-vdW-DF2, all of them were too strong. RPBE's error is mostly that of NH₃ and two alkanes, which it binds too weakly or not at all. In rev-vdW-DF2, 7 differences between them of over 0.2 eV (0.61 on average) were 25% off, and 100% had the right sign. So rev-vdW-DF2 missed our pass mark (0.2 eV and 25%, with differences under 50% off and 85% right in sign). Trends between faces are barely tested. No measured case had a halogen, a precursor or a large ligand, or was on Mo or a compound.", "A random 75 early fragments were searched again, about three times as hard and from another seed. In rev-vdW-DF2 that found a state over 0.1 eV lower (3% of a mean formation energy) in 6 of them, by at most 0.8 eV. The larger ones among them had had about 50 to 65 starts on PET-MAD, where later ones have 112."], "first_starts_that_became_something_else_on_PET-MAD": {"cyclo[CCCH]*": 13}, "formation_energy_eV": {"reaction": "3 CH4(g) → CCHC* + 5.5 H2(g)", "rev-vdW-DF2": 4.06, "r²SCAN+rVV10": 4.63, "optB88-vdW": 4.1, "RPBE": 5.11, "range": "1.05 eV, 23% of their mean size (0.57 eV without RPBE)", "signs": "agree"}, "in_rev-vdW-DF2": {"bonded": "C to 1 Si and 2 Ti (×2); C to 1 Ti", "bonds_to_the_slab_Å": {"C1–Ti(s)": [2.01, 2.18], "C1–Si(s)": [2.1], "C2–Ti(s)": [2.29], "C4–Si(s)": [2.0], "C4–Ti(s)": [2.02, 2.17]}, "own_bonds_Å": {"C1–C2": 1.42, "C2–H3": 1.1, "C2–C4": 1.42}, "bader_charge_e": -2.22, "bader_charges_e": {"C1": -1.01, "C2": -0.09, "H3": 0.06, "C4": -1.18}, "work_function_eV": {"clean": 4.59, "with_it": 4.55}, "d_band_centre_of_the_bonded_atoms_when_clean_eV": 1.03, "largest_move_of_a_slab_atom_Å": 0.15, "wavenumbers_cm-1": "197 267 386 411 439 458 623 813 1145 1181 1250 2996", "poses_and_their_eV_above_it_on_the_structures_mesh": [["C to 1 Si and 2 Ti (×2); C to 1 Ti", 0.0], ["C to 1 Si and 2 Ti (×2); C to 1 Ti", 0.08]], "structure_Å": "C1 0.00 0.00 0.80; C2 0.97 -0.83 1.41; H3 1.59 -0.46 2.24; C4 1.25 -2.06 0.76; Ti(s) 1.33 -0.59 -0.83; Ti(s) -1.49 0.71 -0.34; Si(s) 0.74 1.81 0.04; Ti(s) 0.70 -3.66 -0.35; Si(s) 3.03 -2.69 0.10"}, "run_times": ["a search for a fragment's poses with the learned potential PET-MAD (68 atoms): 409 s on 16 vCPUs (AMD EPYC).", "relaxations with a learned potential, and not DFT (68 atoms): 12 s on one shared H100.", "rev-vdW-DF2 relaxation of a slab, 5 runs (64 to 68 atoms): 44 to 104 s each on 16 vCPUs (AMD EPYC, Intel Xeon).", "rev-vdW-DF2 single point on a slab, with a search for lower electronic states, 3 runs (64 to 68 atoms): 15 to 281 s each on 16 vCPUs (AMD EPYC, Intel Xeon).", "r²SCAN+rVV10 single point on a slab, with a search for lower electronic states, 2 runs (64 to 68 atoms): 121 to 273 s each on 16 vCPUs (AMD EPYC, Intel Xeon).", "optB88-vdW single point on a slab, with a search for lower electronic states, 2 runs (64 to 68 atoms): 37 to 39 s each on 16 vCPUs (AMD EPYC, Intel Xeon).", "RPBE single point on a slab, with a search for lower electronic states, 2 runs (64 to 68 atoms): 20 to 58 s each on 16 vCPUs (AMD EPYC, Intel Xeon).", "rev-vdW-DF2 force constants of an adsorbate by finite differences in the DFT code (68 atoms): 200 s on 16 vCPUs (AMD EPYC)."]}